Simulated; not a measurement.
{"formula": "CdIn2Te4", "space_group": "I-4", "property": "the gap in a hybrid made for molecules, with unscreened exchange at long range", "method": {"name": "a long-range corrected hybrid, starting from the crystal as relaxed in r²SCAN+rVV10", "program": "dft", "settings": {"hybrid": "LC-wPBE"}, "run_in": "LC-ωPBE", "as_run": ["The DFT code calculated the crystal as relaxed in r²SCAN+rVV10, with no atom moved, in LC-ωPBE, which has no exact exchange at short range and 100% at long range, on PBE."], "in_general": "CAM-B3LYP (Yanai et al., 2004) and LC-ωPBE (Vydrov and Scuseria, 2006) lack a crystal's screening. Spin–orbit coupling and zero-point motion are left out. Allowing for those, in our tests CAM-B3LYP's gaps were 1 to 3 eV too wide in semiconductors and main-group oxides, and LC-ωPBE's 4 to 5, reaching 5 and 7 with partly filled d shells. CAM-B3LYP was within about 1 eV in alkali halides and alkaline-earth fluorides. The DFT code gives the levels and the moments. Our own scripts find the band edges, taking levels between the k-mesh's points from a like hybrid of shorter range.", "caveats": ["Spin–orbit coupling, which is left out, may narrow this gap. In our tests on 257 tellurides, pooled over methods from PBE and r²SCAN to hybrids and G₀W₀, it took 0.2 eV off the gap in the median, and up to 0.6."]}, "notes": ["The DFT code calculated the crystal as relaxed in r²SCAN+rVV10, with no atom moved, in LC-ωPBE, which has no exact exchange at short range and 100% at long range, on PBE."], "structure": {"cell": {"a": 6.292, "c": 12.475}, "sites": [["Cd", "2a", 0, 0, 0], ["In", "2b", 0, 0, 0.5], ["In", "2c", 0, 0.5, 0.25], ["Te", "8g", 0.2236, 0.2721, 0.6376]], "relaxed_in": "r²SCAN+rVV10", "starting_structure": "a measured one from the Crystallography Open Database"}, "values": {"band_gap_by_LC-ωPBE_in_eV": 5.92}, "notes_on_the_results": {"notes": ["Band gap (LC-ωPBE): 5.92 eV, direct, at Γ. Spin–orbit coupling, which is left out, may narrow this gap. In our tests on 257 tellurides, pooled over methods from PBE and r²SCAN to hybrids and G₀W₀, it took 0.2 eV off the gap in the median, and up to 0.6. r²SCAN+rVV10's own gap is 1.34 eV, and direct."]}, "run_times": {"this_calculation": ["LC-ωPBE single point (7 atoms, 75 k-points): 68 s on 16 vCPUs (AMD EPYC).", "The DFT code, double-range-separated hybrid single point with band energies (7 atoms, 75 k-points, bands at 5 k-points): 1.9 min on 16 vCPUs (AMD EPYC).", "Together these used 49 vCPU-minutes."]}}